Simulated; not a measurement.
{"property": "core-level binding energies and their shifts (XPS)", "surface": "bare W(110)", "species": "Mo(NMe2)4 (tetrakis(dimethylamido)molybdenum), after a reaction on the surface. It is split into C8H22MoN4 (bonded to the surface's W) and 2 × H (bonded to the surface's W). Within the adsorbate 3 C–H bonds opened and 1 Mo–H bond formed.", "structure_from": "r²SCAN+rVV10 in our DFT code relaxed it, after a search with a learned potential. That search was for the whole adsorbate and met this product on the way, so other products may lie lower, and the barrier to it wasn't calculated. In that functional it lies at -6.94 eV from the clean slab and the free adsorbate.", "series": ["Core levels of the products of the adsorption of compounds of Mo on bare W(110), changing the ligands", "Core levels of the products of the adsorption of the compounds M(NMe2)4 on bare W(110), changing the central atom M", "Core levels of the products of the adsorption of Mo(NMe2)4 on the close-packed faces of bare metals, changing the metal", "Core levels of the products of the adsorption of Mo(NMe2)4 on the metals, nitrides and oxides that meet in selective deposition, changing the surface"], "slab": "The slab was cut from the bulk crystal, with 4 atomic layers. The lowest 2 are held at the bulk's places. Here its cell has 64 W, Mo, 8 C, 4 N and 24 H in all, on 1.13 nm², which makes 0.88 of the added species per nm².", "definition": "A binding energy is the energy that takes one electron out of that atom's core shell, with the other electrons relaxed and the nuclei held, as in the main line of an X-ray photoelectron spectrum (XPS). It counts from the Fermi level. For a shift from a gas, the clean face's work function is added. A shift is this line less the other, so that a positive one is a higher binding energy. Its initial-state part is the change in the depth of the shell's Kohn–Sham level without a hole, and its final-state part is the rest, which is negative where the hole is better screened. Satellites, multiplets and vibrations are left out.", "method": "Plane-wave PAW DFT in VASP 6.6.1, in r²SCAN, RPBE and PBEsol, all on that one structure, with a cutoff of 450 eV, real-space projectors, Gaussian smearing of 0.15 eV, a Γ-centred 3×3 mesh, and the Coulomb kernel cut off across the vacuum. The PAW files are W_sv_GW, Mo_sv, C, N_GW and H. Each energy is the difference of two self-consistent total energies, with and without the hole (ΔSCF). The hole is spherical and has no spin, and the rest of the core is frozen. The runs have no spin. The electron goes to the Fermi level. Our own classical correction, for a charge and its mirror image with the calculated dipole, takes out the repulsion of the hole's periodic images. Charges are Bader's, from critic2, and count the hole's own. They're only a rough guide to a shift, since a hole makes its atom's basin swell, and the border between two atoms of one element moves easily. So a species' gain of Bader electrons overstates what the hole draws from the slab, most of all where its atom is bonded to the surface. A bond here is a distance within about 0.4 Å of the sum of two covalent radii.", "scale": "The calculation gives only differences, so each functional is made to match one measured line of each element, which no shift depends on: Mo 3d5/2 at 227.9 eV from the Fermi level in molybdenum (as given by the X-Ray Data Booklet); N 1s at 405.52 eV in NH3 gas (as given by Jana and Herbert, 2023); C 1s at 290.84 eV in CH4 gas (as given by Wang and Chong, 2025); W 4f7/2 at 31.4 eV from the Fermi level in tungsten (as given by the X-Ray Data Booklet).", "known_errors": "Our lab check was on faces of metals, clean and with atoms or small molecules. r²SCAN missed 19 measured shifts of the substrate's own top atoms by 0.07 eV on average, or 20% of their mean size (RPBE by 0.06 eV and PBEsol by 0.06 eV), and by 0.1 at most, and had the right sign in 15 of the 15 of 0.2 eV or more. It missed 34 binding energies by 0.20 eV on average, or 0.05% (RPBE by 0.26 eV and PBEsol by 0.27 eV), and by 0.7 at most. In a change of those from one species or surface to another it missed by 0.29 eV, or 23% of the changes' mean size. That met our own marks. It had no case like this one, with such a species on this sort of substrate, so these values' errors may be larger. A transition metal's own line in a compound is less sure: r²SCAN missed 6 measured shifts of Ti, Cr, Fe and Co between gases by 0.45 eV on average, or 18% (HSE06 by 0.30 eV). The scale of Mo is set in a metallic crystal, and carries over to other materials less well. On such scales r²SCAN's binding energies of gases were off from measurements by -0.1 to +0.1 eV for Sn, -1.2 to -0.3 eV for Ti, -1.1 to -0.3 eV for Cr, +0.3 to +0.4 eV for Fe and +0.2 to +0.9 eV for Co (at most 0.3%), and no other element was tested. A distance between such a line and another element's has that error too, and shifts between like compounds should be surer. On the molecules by which we chose the PAW files, r²SCAN's shifts differed on average from those of all-electron PySCF, whose whole core relaxes, by 0.17 eV for Mo (3%; 4 molecules; 0.04 eV in the final-state part alone), 0.04 eV for N (1%; 8 molecules; 0.02 eV in the final-state part alone), 0.05 eV for C (1%; 10 molecules; 0.03 eV in the final-state part alone) and 0.07 eV for W (1%; 4 molecules; 0.03 eV in the final-state part alone). In tests on Al, Cu or Ru, a line moved by 0.02 eV on average and 0.07 at most with the holes twice as far apart, at the same coverage (6 holes, in PBEsol); by 0.01 eV on average and 0.02 at most with a finer k-mesh (6 holes, in PBEsol); by 0.04 eV on average and 0.14 at most with a cutoff of 600 eV and exact projectors (6 holes, in r²SCAN). At the top of a tall species the holes' distance moved one by 0.11 eV. No thicker slab of a metal was tested. No shift of a surface species from a free molecule was checked against measurements, and such a one also has the error of the face's vacuum level. The lines are for this coverage, and include the field of the species in the other cells. In three PBEsol tests outside metals, a quarter of the coverage moved a line by 0.14 to 0.37 eV, or 14 to 27% of the species' change to the vacuum level. A line also depends on its structure: bonds 0.02 Å shorter moved one molecule's Hf 4f by 0.22 eV.", "not_calculated": "The lines of 2 further sorts of atom in or beside the species.", "substrate": {"about": "Its own lines are of a hole in a supercell of 64 atoms of the bulk crystal, at the slab's calculated lattice. The scales' crystals have lattices of their own, so even a pure metal's line can differ a little from the one that sets its scale.", "binding_energy_eV": {"W 4f7/2": {"r²SCAN": 31.39, "RPBE": 31.39, "PBEsol": 31.39}}, "clean_face's_work_function_eV": {"r²SCAN": 4.92, "RPBE": 4.68, "PBEsol": 4.92}, "work_function_with_the_species_in_r²SCAN_eV": 3.58}, "lines": [{"line": "Mo 3d5/2", "atom": "Mo1", "which_is": "Mo in C8H22MoN4, bonded to H and 4 N, and to 2 W of the surface", "atoms_like_it_with_itself": 1, "bond_lengths_ang": {"H": [1.84], "N": [2.04, 2.2, 2.29, 2.31], "surface W": [2.6, 2.64]}, "height_over_the_clean_face's_outermost_heavy_atom_ang": 2.1, "binding_energy_eV": {"r²SCAN": 228.08, "RPBE": 228.05, "PBEsol": 228.04}, "shifts": [{"from": "free Mo(NMe2)4's Mo bonded to 4 N", "eV": {"r²SCAN": -0.5, "RPBE": -0.59, "PBEsol": -0.32}, "initial-state_part_in_r²SCAN_eV": 2.69, "final-state_part_in_r²SCAN_eV": -3.19}], "in_r²SCAN": {"bader_charge_without_and_with_the_hole_e": [1.34, 0.88], "species'_gain_of_bader_electrons_with_the_hole": 1.2, "correction_for_the_hole's_images_already_included_eV": 0.0}}, {"line": "N 1s", "atom": "N2", "which_is": "N in C8H22MoN4, bonded to 2 C and Mo, and to W of the surface", "atoms_like_it_with_itself": 2, "bond_lengths_ang": {"C": [1.44, 1.46], "Mo": [2.29], "surface W": [2.14]}, "height_over_the_clean_face's_outermost_heavy_atom_ang": 2.1, "binding_energy_eV": {"r²SCAN": 397.93, "RPBE": 398.02, "PBEsol": 398.23}, "shifts": [{"from": "free Mo(NMe2)4's N bonded to 2 C and Mo", "eV": {"r²SCAN": -0.22, "RPBE": -0.33, "PBEsol": -0.12}, "initial-state_part_in_r²SCAN_eV": 2.3, "final-state_part_in_r²SCAN_eV": -2.52}], "in_r²SCAN": {"bader_charge_without_and_with_the_hole_e": [-1.21, -1.21], "species'_gain_of_bader_electrons_with_the_hole": 0.88, "correction_for_the_hole's_images_already_included_eV": 0.0}}, {"line": "N 1s", "atom": "N3", "which_is": "N in C8H22MoN4, bonded to 2 C and Mo, and to W of the surface", "atoms_like_it_with_itself": 1, "bond_lengths_ang": {"C": [1.45, 1.47], "Mo": [2.2], "surface W": [2.12]}, "height_over_the_clean_face's_outermost_heavy_atom_ang": 2.2, "binding_energy_eV": {"r²SCAN": 398.63, "RPBE": 398.69, "PBEsol": 398.88}, "shifts": [{"from": "free Mo(NMe2)4's N bonded to 2 C and Mo", "eV": {"r²SCAN": 0.48, "RPBE": 0.34, "PBEsol": 0.54}, "initial-state_part_in_r²SCAN_eV": 2.79, "final-state_part_in_r²SCAN_eV": -2.31}], "in_r²SCAN": {"bader_charge_without_and_with_the_hole_e": [-1.22, -1.19], "species'_gain_of_bader_electrons_with_the_hole": 0.84, "correction_for_the_hole's_images_already_included_eV": 0.0}}, {"line": "C 1s", "atom": "C4", "which_is": "C in C8H22MoN4, bonded to 2 H and N, and to 3 W of the surface", "atoms_like_it_with_itself": 2, "bond_lengths_ang": {"H": [1.11, 1.13], "N": [1.44], "surface W": [2.31, 2.46, 2.48]}, "height_over_the_clean_face's_outermost_heavy_atom_ang": 1.8, "binding_energy_eV": {"r²SCAN": 285.08, "RPBE": 285.12, "PBEsol": 285.22}, "shifts": [{"from": "free Mo(NMe2)4's C bonded to 3 H and N", "eV": {"r²SCAN": -0.58, "RPBE": -0.68, "PBEsol": -0.41}, "initial-state_part_in_r²SCAN_eV": 2.59, "final-state_part_in_r²SCAN_eV": -3.17}], "in_r²SCAN": {"bader_charge_without_and_with_the_hole_e": [-0.11, -0.9], "species'_gain_of_bader_electrons_with_the_hole": 0.78, "range_of_the_like_atoms'_initial-state_shifts_from_this_one_eV": [0.0, 0.31], "correction_for_the_hole's_images_already_included_eV": 0.0}}, {"line": "C 1s", "atom": "C5", "which_is": "C in C8H22MoN4, bonded to 2 H and N, and to W of the surface", "atoms_like_it_with_itself": 1, "bond_lengths_ang": {"H": [1.08, 1.1], "N": [1.46], "surface W": [2.26]}, "height_over_the_clean_face's_outermost_heavy_atom_ang": 2.2, "binding_energy_eV": {"r²SCAN": 283.71, "RPBE": 283.79, "PBEsol": 283.9}, "shifts": [{"from": "free Mo(NMe2)4's C bonded to 3 H and N", "eV": {"r²SCAN": -1.94, "RPBE": -2.02, "PBEsol": -1.73}, "initial-state_part_in_r²SCAN_eV": 0.95, "final-state_part_in_r²SCAN_eV": -2.89}], "in_r²SCAN": {"bader_charge_without_and_with_the_hole_e": [-0.01, -0.83], "species'_gain_of_bader_electrons_with_the_hole": 0.81, "correction_for_the_hole's_images_already_included_eV": 0.0}}, {"line": "N 1s", "atom": "N6", "which_is": "N in C8H22MoN4, bonded to 2 C and Mo", "atoms_like_it_with_itself": 1, "bond_lengths_ang": {"C": [1.44, 1.44], "Mo": [2.04]}, "height_over_the_clean_face's_outermost_heavy_atom_ang": 4.2, "doubt": "The hole draws much of an electron from the slab, although it lies over 4 Å above the surface. That state may be weak in a spectrum, whose main line would then lie higher.", "binding_energy_eV": {"r²SCAN": 397.17, "RPBE": 397.26, "PBEsol": 397.47}, "shifts": [{"from": "free Mo(NMe2)4's N bonded to 2 C and Mo", "eV": {"r²SCAN": -0.98, "RPBE": -1.09, "PBEsol": -0.88}, "initial-state_part_in_r²SCAN_eV": 1.2, "final-state_part_in_r²SCAN_eV": -2.18}], "in_r²SCAN": {"bader_charge_without_and_with_the_hole_e": [-1.18, -1.16], "species'_gain_of_bader_electrons_with_the_hole": 0.94, "correction_for_the_hole's_images_already_included_eV": -0.07}}, {"line": "C 1s", "atom": "C7", "which_is": "C in C8H22MoN4, bonded to 3 H and N", "atoms_like_it_with_itself": 5, "bond_lengths_ang": {"H": [1.09, 1.1, 1.1], "N": [1.48]}, "height_over_the_clean_face's_outermost_heavy_atom_ang": 3.1, "binding_energy_eV": {"r²SCAN": 285.14, "RPBE": 285.15, "PBEsol": 285.14}, "shifts": [{"from": "free Mo(NMe2)4's C bonded to 3 H and N", "eV": {"r²SCAN": -0.51, "RPBE": -0.66, "PBEsol": -0.49}, "initial-state_part_in_r²SCAN_eV": 1.47, "final-state_part_in_r²SCAN_eV": -1.98}], "in_r²SCAN": {"bader_charge_without_and_with_the_hole_e": [0.29, -0.8], "species'_gain_of_bader_electrons_with_the_hole": 0.66, "range_of_the_like_atoms'_initial-state_shifts_from_this_one_eV": [-0.2, 0.34], "correction_for_the_hole's_images_already_included_eV": -0.02}}, {"line": "W 4f7/2", "atom": "W8", "which_is": "surface W bonded to H and 10 W, and to N and C of the species", "atoms_like_it_with_itself": 1, "bond_lengths_ang": {"H": [2.06], "W": "2.76 to 3.23", "species N": [2.12], "species C": [2.34]}, "height_over_the_clean_face's_outermost_heavy_atom_ang": 0.1, "binding_energy_eV": {"r²SCAN": 31.69, "RPBE": 31.66, "PBEsol": 31.65}, "shifts": [{"from": "the substrate's own line", "eV": {"r²SCAN": 0.3, "RPBE": 0.27, "PBEsol": 0.26}, "initial-state_part_in_r²SCAN_eV": 0.4, "final-state_part_in_r²SCAN_eV": -0.1}], "in_r²SCAN": {"bader_charge_without_and_with_the_hole_e": [0.55, -0.05], "correction_for_the_hole's_images_already_included_eV": 0.0}}, {"line": "W 4f7/2", "atom": "W9", "which_is": "surface W bonded to H and 10 W", "atoms_like_it_with_itself": 2, "bond_lengths_ang": {"H": [1.87], "W": "2.65 to 3.16"}, "height_over_the_clean_face's_outermost_heavy_atom_ang": 0.0, "binding_energy_eV": {"r²SCAN": 31.13, "RPBE": 31.14, "PBEsol": 31.14}, "shifts": [{"from": "the substrate's own line", "eV": {"r²SCAN": -0.26, "RPBE": -0.25, "PBEsol": -0.25}, "initial-state_part_in_r²SCAN_eV": -0.13, "final-state_part_in_r²SCAN_eV": -0.13}], "in_r²SCAN": {"bader_charge_without_and_with_the_hole_e": [0.13, -0.46], "correction_for_the_hole's_images_already_included_eV": 0.0}}, {"line": "W 4f7/2", "atom": "W10", "which_is": "surface W bonded to 10 W, and to N, C and Mo of the species", "atoms_like_it_with_itself": 1, "bond_lengths_ang": {"W": "2.74 to 3.25", "species N": [2.14], "species C": [2.48], "species Mo": [2.6]}, "height_over_the_clean_face's_outermost_heavy_atom_ang": 0.1, "binding_energy_eV": {"r²SCAN": 31.45, "RPBE": 31.44, "PBEsol": 31.43}, "shifts": [{"from": "the substrate's own line", "eV": {"r²SCAN": 0.06, "RPBE": 0.04, "PBEsol": 0.04}, "initial-state_part_in_r²SCAN_eV": 0.11, "final-state_part_in_r²SCAN_eV": -0.05}], "in_r²SCAN": {"bader_charge_without_and_with_the_hole_e": [0.35, -0.24], "correction_for_the_hole's_images_already_included_eV": 0.0}}, {"line": "W 4f7/2", "atom": "W11", "which_is": "surface W bonded to H and 10 W, and to Mo of the species", "atoms_like_it_with_itself": 1, "bond_lengths_ang": {"H": [1.87], "W": "2.70 to 3.25", "species Mo": [2.64]}, "height_over_the_clean_face's_outermost_heavy_atom_ang": 0.0, "binding_energy_eV": {"r²SCAN": 31.05, "RPBE": 31.08, "PBEsol": 31.07}, "shifts": [{"from": "the substrate's own line", "eV": {"r²SCAN": -0.34, "RPBE": -0.31, "PBEsol": -0.32}, "initial-state_part_in_r²SCAN_eV": -0.31, "final-state_part_in_r²SCAN_eV": -0.03}], "in_r²SCAN": {"bader_charge_without_and_with_the_hole_e": [0.16, -0.48], "correction_for_the_hole's_images_already_included_eV": 0.0}}], "agreement_of_the_functionals": {"shifts_whose_sign_they_agree_on": 10, "shifts_whose_sign_they_disagree_on": 0, "other_shifts_within_0.1_eV_of_zero_in_one_or_more": 1, "their_mean_span": "0.16 eV, or 28% of the shifts' mean size"}, "clean_face's_top_atoms'_binding_energies_in_r²SCAN_eV": ["W bonded to 10 W, 0.0 Å deep: 31.16", "W bonded to 14 W, 2.2 Å deep: 31.40"], "structure": {"about": "In Å, with z along the outward normal. The atoms with lines are numbered, and the rest of the species and the slab's nearest atoms follow.", "cell_ang": [[10.951, 0.0, 0.0], [-3.65, 10.325, 0.0], [0.0, 0.0, 23.0]], "atoms": ["Mo1 0.00 0.00 0.00", "N2 -1.44 -1.78 0.02", "N3 1.97 -0.97 0.11", "C4 -1.21 -3.15 -0.34", "C5 -2.89 -1.58 0.12", "N6 -0.03 -0.07 2.04", "C7 -2.78 1.55 1.02", "W8 1.81 -1.30 -1.98", "W9 -0.88 6.40 -2.15", "W10 -0.95 -1.34 -2.01", "W11 0.93 1.31 -2.09", "C 0.91 0.75 2.79", "C -0.75 -0.94 2.93", "H 1.61 0.13 3.37", "H 0.39 1.40 3.52", "H 1.49 1.39 2.12", "H -1.48 -1.54 2.39", "H -1.28 -0.37 3.71", "H -0.06 -1.63 3.46", "C -0.91 2.88 0.67", "N -1.58 1.67 0.15", "H 0.03 3.09 0.13", "H -0.64 2.74 1.72", "H -1.58 3.75 0.59", "H -3.22 2.54 1.16", "H -3.54 0.94 0.55", "H -2.50 1.14 2.00", "H -0.34 -3.61 0.17", "H -2.09 -3.78 0.00", "H 1.15 1.42 -0.23", "H -3.08 -0.68 0.68", "H -3.35 -2.42 0.66", "C 2.14 -2.00 1.14", "C 3.23 -0.41 -0.34", "H 1.20 -2.53 1.28", "H 2.42 -1.54 2.09", "H 2.91 -2.72 0.84", "H 3.33 0.68 -0.05", "H 4.07 -0.96 0.14", "H -2.18 7.20 -1.09", "W 3.64 1.24 -2.09", "W -1.77 1.30 -1.96", "W -2.73 -3.95 -2.10", "W -3.69 -1.36 -1.99", "W 0.01 -3.96 -2.12", "H -4.97 -0.34 -1.01", "W 4.58 -1.37 -2.09", "W 0.01 3.86 -2.15", "W 0.00 7.70 -4.28", "W -1.81 5.11 -4.30", "W 1.87 2.55 -4.30", "W 1.84 6.41 -2.14", "W 0.01 -0.05 -4.29", "W -1.84 -2.66 -4.29", "W 2.75 -0.04 -4.27", "W 0.90 -2.63 -4.29", "W -4.53 1.26 -2.12", "W -2.75 3.85 -2.17", "W -0.88 2.52 -4.29", "W 0.93 5.11 -4.30", "W 2.76 3.83 -2.15", "W -2.71 -0.08 -4.28", "W -5.46 3.79 -2.14"]}, "run_times": ["the ground state of a slab in VASP, in PBEsol and then RPBE and then r²SCAN (101 atoms): 4,452 s on 16 vCPUs (Intel Xeon).", "a core hole of a slab in VASP, in PBEsol and then RPBE and then r²SCAN, 11 runs (101 atoms): 3,234 to 10,603 s each on 16 vCPUs (AMD EPYC, Intel Xeon)."]}